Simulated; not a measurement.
{"formula": "Ca5GeBi2", "space_group": "Pnma", "property": "electric field gradients and quadrupole couplings", "method": {"name": "r²SCAN+rVV10", "program": "dft", "known_error": "In our tests on 74 crystals, 83 quadrupole couplings of various elements lay typically 10% from the measured ones, and within 25% four times in five, though small ones can be far off."}, "notes": ["The gradients are for atoms at rest. Vzz is the tensor's principal value of largest size. A coupling is the size of eQVzz/h, for the isotope's tabulated quadrupole moment Q (Stone, IAEA, INDC(NDS)-0833, 2021, and for Bi arXiv:2503.19488). A site's number counts its element's sites in the structure's order. The gradients are calculated with harder PAW data than usual, which can change the gradients at elements other than Bi by about a tenth.", "Spin–orbit coupling is left out, which can move the gradients at and beside Bi. In our tests it moved some heavy elements' by next to nothing, and Bi's in Bi₂Se₃ by over half.", "The remaining notes are on the crystal's structure and ground state.", "Without spin–orbit coupling, the gap in r²SCAN+rVV10 of a compound of Pb, Bi or Po can be far wider than the real one, as it is in PbTe and Bi₂Te₃.", "With spin–orbit coupling a gap in r²SCAN+rVV10 is usually too narrow, so it needn't be nearer the real one than the gap without."], "caution": "The crystal's structure or ground state is in some doubt; see the notes after the results.", "values": {"sites": {"Ca1": {"Vzz_1e21_V_per_m2": 1.83, "asymmetry": 0.07, "isotope": "43Ca", "quadrupole_coupling_size_MHz": 1.81, "highest_NQR_line_MHz": 0.387}, "Ca2": {"Vzz_1e21_V_per_m2": -0.74, "asymmetry": 0.28, "isotope": "43Ca", "quadrupole_coupling_size_MHz": 0.731, "highest_NQR_line_MHz": 0.155}, "Ca3": {"Vzz_1e21_V_per_m2": 0.63, "asymmetry": 0.45, "isotope": "43Ca", "quadrupole_coupling_size_MHz": 0.625, "highest_NQR_line_MHz": 0.131}, "Ca4": {"Vzz_1e21_V_per_m2": 2.32, "asymmetry": 0.73, "isotope": "43Ca", "quadrupole_coupling_size_MHz": 2.29, "highest_NQR_line_MHz": 0.464}, "Ge": {"Vzz_1e21_V_per_m2": 8.09, "asymmetry": 0.7, "isotope": "73Ge", "quadrupole_coupling_size_MHz": 38.3, "highest_NQR_line_MHz": 6.13}, "Bi": {"Vzz_1e21_V_per_m2": 11.0, "asymmetry": 0.72, "Vzz_axis": "at 69° to its shortest bond (to Ca)", "isotope": "209Bi", "quadrupole_coupling_size_MHz": 113, "highest_NQR_line_MHz": 17.9}}}, "structure": {"cell": {"a": 12.943, "b": 9.47, "c": 8.077}, "sites": [["Ca", "4c", 0.0005, 0.25, 0.0554], ["Ca", "4c", 0.1925, 0.25, 0.6516], ["Ca", "4c", 0.2854, 0.25, 0.176], ["Ca", "8d", 0.0802, 0.526, 0.3321], ["Ge", "4c", 0.0061, 0.25, 0.4462], ["Bi", "8d", 0.1691, 0.0054, 0.9507]], "relaxed_in": "r²SCAN+rVV10", "starting_structure": "a guess, made by putting other elements into another crystal's structure, and relaxing or resizing it with learned potentials"}, "ground_state": {"method": "r²SCAN+rVV10", "program": "dft", "energy_above_hull_meV_per_atom": 0, "magnetic_order": "none"}, "notes_on_the_results": {"notes": ["By Löwdin's projections, Bi's p orbital along the axis of Vzz holds 1.41 electrons, and the two across it 1.42 each on average. These counts move charge from anions to cations, so they compare only between sites with like neighbours, and to about 0.03 electron. In our tests an imbalance of under 0.2 electron followed the gradient poorly.", "The remaining notes are on the crystal's structure and ground state.", "The ground state's band edges weren't searched for again with spin–orbit coupling, so its gap with that may be too wide."]}, "run_times": {"this_property": ["r²SCAN+rVV10 single point with electric field gradients (32 atoms, 54 k-points, 800 eV cutoff): 82 s on 16 vCPUs (AMD EPYC).", "r²SCAN+rVV10 single point (32 atoms, 54 k-points): 49 s on 16 vCPUs (AMD EPYC).", "Together these used 35 vCPU-minutes."]}}